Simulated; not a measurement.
{"formula": "Ta2NiS5", "space_group": "Cmcm", "property": "an insulator's quasiparticle gap, as photoemission measures it", "method": {"name": "G₀W₀, starting from the crystal as relaxed in HSE06", "program": "dft", "settings": {"start": "HSE06"}, "as_run": ["G₀W₀ from HSE06, by the DFT code, on the structure that HSE06 relaxed in the DFT code, with the screening's full dependence on frequency and without spin–orbit coupling or phonons."], "by_quantity": ["band gap, least direct gap: G₀W₀ from HSE06"], "in_general": "One step of many-body perturbation theory corrects a starting functional's band edges for screened exchange and correlation. Excitons, phonons and spin–orbit coupling, which usually lower absorption edges, are left out. Started from r²SCAN it averaged 0.1 eV above 24 simple solids' measured gaps, and started from HSE06 0.3, scattering by 0.2. Those tests extrapolated the basis, where this calculation takes the DFT code's correction for it, and their errors needn't hold where compact d or f levels form a band edge. The DFT code calculates the quasiparticle levels. Our own scripts extrapolate them in k-points, apply the DFT code's correction for the incomplete basis, interpolate the corrections onto the crystal's denser bands, and for heavy atoms may estimate spin–orbit coupling from its effect in r²SCAN."}, "notes": ["G₀W₀ from HSE06, by the DFT code, on the structure that HSE06 relaxed in the DFT code, with the screening's full dependence on frequency and without spin–orbit coupling or phonons."], "caution": "Some of these results are doubtful; see the notes after them.", "values": {"band_gap_by_G₀W₀_from_HSE06_in_eV": 0.6, "least_direct_gap_by_G₀W₀_from_HSE06_in_eV": 0.6, "excess_of_the_least_direct_gap_over_the_band_gap_by_G₀W₀_from_HSE06_in_eV": 0}, "structure": {"cell": {"a": 3.425, "b": 13.745, "c": 15.118}, "sites": [["Ni", "4c", 0, 0.2005, 0.25], ["Ta", "8f", 0, 0.2765, 0.61], ["S", "4c", 0, 0.8078, 0.25], ["S", "8f", 0, 0.1024, 0.1343], ["S", "8f", 0, 0.3378, 0.0505]], "relaxed_in": "HSE06", "starting_structure": "a calculated one from the Materials Project"}, "notes_on_the_results": {"notes": ["Band gap by G₀W₀: 0.60 eV, direct, at Γ. Other k-points, in another valley or along a flat band, lie so near an edge in energy that whether the gap is direct is too close to tell. Taken at face value, the valence band is 0.01 eV lower at the zone-boundary point k = (0, 1, 0) than at Γ. Here k is in the reciprocal axes of the conventional cell.", "In HSE06, G₀W₀'s two edge states lie 0.56 eV apart. With bare exact exchange in place of HSE06's exchange and correlation they would lie 6.3 eV apart, so screening takes back 5.7 eV. The quasiparticles' weights Z are 0.73 at the top and 0.75 at the bottom.", "Convergence: 40 k-points, with the screening and the empty bands cut off at 100 eV, give an unconverged 0.33 eV between the final edge states. Extrapolating the mesh, from 20 and 40 points, changes that by −0.01 eV. The DFT code's own correction for the incomplete basis, taken from two further runs on that finer mesh, one without it and one with it and with the program's own choice of bands and screening cutoff, changes those states' separation by +0.27 eV. The numerical error is about ±0.25 eV, mostly from the basis. That error's share from the basis isn't measured for this crystal, but is taken as 40% of the correction, and at least 0.25 eV.", "The compact d levels of Ni converge very slowly with the basis in GW, so where they form a band edge, the gap rests on the DFT code's correction for that basis, and may be off by a few tenths of an eV. If the gap lies between d levels of Ni, it is among the least sure in GW, and two starts can differ by over 0.5 eV. Spin–orbit coupling changes r²SCAN's gap by under 0.02 eV."], "on_the_method": {"caveats": ["The compact d levels of Ni converge very slowly with the basis in GW, so where they form a band edge, the gap rests on the DFT code's correction for that basis, and may be off by a few tenths of an eV.", "The numerical error is about ±0.25 eV, mostly from the basis. That error's share from the basis isn't measured for this crystal, but is taken as 40% of the correction, and at least 0.25 eV."], "uncertainty_of_the_calculation": {"band gap": "0.25 eV"}}}, "run_times": {"this_calculation": ["G₀W₀@HSE06 quasiparticle energies with their ground state (16 atoms, 20 k-points, 882 bands, 100 eV screening cutoff): 74 s on 16 vCPUs (Intel Xeon).", "G₀W₀@HSE06 quasiparticle energies with their ground state (16 atoms, 40 k-points, 882 bands, 100 eV screening cutoff): 90 s on 60 vCPUs (AMD EPYC).", "G₀W₀@HSE06 quasiparticle energies without the basis correction, with their ground state (16 atoms, 40 k-points, 882 bands, 100 eV screening cutoff): 4.0 min on 16 vCPUs (Intel Xeon).", "G₀W₀@HSE06 quasiparticle energies with the basis correction, with their ground state (16 atoms, 40 k-points, 515 bands, 100 eV screening cutoff): 2.9 min on 16 vCPUs (Intel Xeon).", "r²SCAN single point with band energies, 2 runs (16 atoms): 15 s (80 k-points, bands at 9 k-points) and 19 s (160 k-points, bands at 1 k-point) on 4 vCPUs (AMD EPYC).", "r²SCAN single point (16 atoms, 40 k-points): 9 s on 4 vCPUs (AMD EPYC).", "r²SCAN+SOC single point with band energies, 2 runs (16 atoms, 80 k-points): 25 s (bands at 9 k-points) and 28 s (with a search for the band edges over many further k-points) on 16 vCPUs.", "Together these used 4.0 vCPU-hours."]}}